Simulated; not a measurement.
{"formula": "MgO", "space_group": "P6_3mc", "property": "lattice thermal conductivity", "of": {"temperature_K": 600}, "method": {"name": "the phonons' Boltzmann equation with three-phonon, four-phonon and isotope scattering, and wave-like tunnelling between branches, on forces from r²SCAN", "program": "The DFT code, phono3py 4.13 and FourPhonon 1.3, with our own scripts for the force constants", "known_error": "In our test of r²SCAN near 300 K on 44 crystals that are bonded in three dimensions, it lay typically 13% above single crystals' measured values and 50% above polycrystals', and one in ten was off by a factor of 2."}, "notes": ["The conductivity is a mean over directions, for the perfect lattice as it is at 0 K, whether or not that survives to this temperature.", "The force constants were fitted to the forces in 108 randomly displaced supercells, with Born charges found by perturbation theory with r²SCAN.", "The strongest bonds set the cubic forces' share, which says little of a loosely held atom.", "The carriers' medians are weighted by the heat that each mode carries, and that of the free path needn't be the product of the other two. These medians follow whichever modes still carry the heat, so more scattering can raise them.", "Branches are counted from the lowest at each wavevector.", "The phonons' mesh has 3,971 wavevectors, and a listed mode's share of the heat is that of all its equivalent wavevectors together. The modes nearest Γ also stand for the longer waves that the mesh misses, so their shares, and those of the lowest frequencies, depend on the mesh.", "The grains' walls are taken to scatter every phonon. The values by axis within one grain include tunnelling.", "Wavevectors q are in the reciprocal axes of the conventional cell.", "The remaining notes are on the crystal's structure and ground state.", "The gap in r²SCAN is typically 20 to 30% too narrow, by our tests."], "structure": {"cell": {"a": 3.289, "c": 5.031}, "sites": [["Mg", "2b", "1/3", "2/3", 0], ["O", "2b", "1/3", "2/3", 0.3951]], "relaxed_in": "r²SCAN", "starting_structure": "a calculated one from the Open Quantum Materials Database"}, "values": {"conductivity_W_per_m_K": 50, "conductivity_by_axis_W_per_m_K": {"a": 46, "b": 46, "c": 58}, "isotopically_pure_conductivity_W_per_m_K": 52, "conductivity_in_100_nm_grains_W_per_m_K": 36, "conductivity_by_axis_within_one_100_nm_grain_W_per_m_K": {"a": 32, "b": 32, "c": 44}, "frequency_below_which_heat_is_carried_in_100_nm_grains_cm-1": {"50%": 209, "90%": 382}, "percent_of_heat_by_the_lowest_three_branches_in_100_nm_grains": 66, "lattice_thermal_diffusivity_mm2_per_s": 16, "isochoric_heat_capacity_MJ_per_m3_K": 3.22, "heat_carriers": {"median_free_path_nm": 24, "median_speed_km_per_s": 5.0, "median_lifetime_ps": 4.2, "percent_of_heat_capacity_that_carries_half_the_heat": 8.4}, "frequency_below_which_heat_is_carried_cm-1": {"50%": 187, "90%": 354}, "percent_of_heat_by_frequency_cm-1": {"0 to 50": 5, "50 to 100": 15, "100 to 150": 16, "150 to 200": 19, "200 to 250": 17, "250 to 300": 11, "300 to 350": 6, "350 to 400": 4, "400 to 450": 3, "over 450": 4}, "percent_of_heat_by_branch": {"1": 20, "2": 28, "3": 24, "4": 11, "5": 10, "6": 4, "7 to 12": 3}, "modes_that_carry_the_most_heat": [{"branch": 3, "at": "q = (1/19, 0, 1/11)", "equivalent_wavevectors": 12, "frequency_cm-1": 72, "speed_km_per_s": 8.4, "lifetime_ps": 43, "percent_of_heat": 2.6}, {"branch": 3, "at": "q = (1/19, 0, 0)", "equivalent_wavevectors": 6, "frequency_cm-1": 52, "speed_km_per_s": 8.4, "lifetime_ps": 74, "percent_of_heat": 2.5}, {"branch": 2, "at": "q = (1/19, 0, 0)", "equivalent_wavevectors": 6, "frequency_cm-1": 30, "speed_km_per_s": 4.9, "lifetime_ps": 89, "percent_of_heat": 1.0}, {"branch": 2, "at": "q = (1/19, 0, 1/11)", "equivalent_wavevectors": 12, "frequency_cm-1": 39, "speed_km_per_s": 4.5, "lifetime_ps": 56, "percent_of_heat": 1.0}, {"branch": 1, "at": "q = (1/19, 0, 0)", "equivalent_wavevectors": 6, "frequency_cm-1": 27, "speed_km_per_s": 4.2, "lifetime_ps": 110, "percent_of_heat": 1.0}, {"branch": 3, "at": "q = (1/19, 1/19, 1/11)", "equivalent_wavevectors": 12, "frequency_cm-1": 105, "speed_km_per_s": 8.4, "lifetime_ps": 15, "percent_of_heat": 0.7}, {"branch": 3, "at": "q = (2/19, 1/19, 1/11)", "equivalent_wavevectors": 24, "frequency_cm-1": 148, "speed_km_per_s": 8.2, "lifetime_ps": 8.2, "percent_of_heat": 0.7}, {"branch": 3, "at": "q = (2/19, 0, 1/11)", "equivalent_wavevectors": 12, "frequency_cm-1": 118, "speed_km_per_s": 8.5, "lifetime_ps": 12, "percent_of_heat": 0.6}], "heat_capacity_weighted_anharmonic_linewidth_percent_of_frequency": 1.2, "cubic_forces_at_classical_thermal_displacements_percent_of_harmonic": 24, "four_phonon_percent_of_heat_carrying_phonons_scattering": 10, "tunnelling_percent_of_conductivity": 0}, "ground_state": {"method": "r²SCAN", "program": "dft", "energy_above_hull_meV_per_atom": 114, "magnetic_order": "none"}, "notes_on_the_results": {"notes": ["The conductivity would be 15% higher without four-phonon scattering, and 13% lower in the relaxation-time approximation.", "Our own correction for the longest sound waves, which phono3py's mesh samples poorly, gives 4% of the conductivity.", "By the fitted force constants, the lowest optical mode at Γ is 197 cm⁻¹, moving the atoms mostly perpendicular to c, with 64% of its kinetic energy on Mg and 36% on O; and the lowest mode of the waves that double the cell, at A, is 141 cm⁻¹, moving the atoms mostly perpendicular to c, with 62% of its kinetic energy on Mg and 38% on O. A mode can be low because its atoms are heavy, so these shares needn't show which atom is held most loosely.", "A separate calculation of its harmonic spectrum, by frozen waves, found no imaginary mode at its own wavevectors.", "The remaining notes are on the crystal's structure and ground state.", "The crystal lies 114 meV per atom above another structure of this formula, a measured one (COD 9006768) in space group Fm-3m."]}, "run_times": {"this_property": ["Drawing of randomly displaced supercells: 1 s on 4 vCPUs (AMD EPYC).", "r²SCAN single point, 112 runs: from 3 s (16 atoms, 2×2×2 k-mesh) to 21 s (28 atoms, 16 k-points) on 4 vCPUs, summing to 14 min.", "r²SCAN DFPT permittivity and Born charges with their ground state (4 atoms, 245 k-points, further k-points of its own for the field's response): 6 s on 4 vCPUs (AMD EPYC).", "phono3py and FourPhonon, phonon Boltzmann transport with three-phonon scattering and randomly sampled four-phonon processes, after a fit of force constants to given forces (4 atoms, 3,971 three-phonon q-points): 3.7 min on 16 vCPUs (AMD EPYC).", "Together these used 1.9 vCPU-hours."]}}